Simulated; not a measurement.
{"property": "formation energy and charge levels of a defect in a 2D semiconductor or insulator", "host": "monolayer WSe₂ (2H) under 4% biaxial tension", "formula": "WSe2", "defect": "an interstitial of Ti inside the layer", "symbol": "Ti_i", "series": ["Interstitials in monolayer WSe₂ under 4% biaxial tension, with what is put in changing", "Ti_i in monolayer WSe₂, with the biaxial strain changing"], "method": "Plane-wave PAW DFT in our DFT code, on a free-standing monolayer that repeats only in its plane, with no symmetry and no vibrations. r²SCAN+rVV10 made 93 rough relaxations in a cell of 48 sites at one k-point, from different sites, remade bonds, random moves and net spins, and from the lowest neutral shapes among 120 relaxations in a learned potential. The search had no starts from the learned potential PET-MAD. In 3,051 other cases its starts gave a neutral form over 0.1 eV (4% of a typical gap) below the other first starts' in 1.0%, and such a form of another defect in 2.4%. That test covered only neutral states. r²SCAN+rVV10 relaxed the lowest few at each charge in the main cell of 108 sites at Γ, and HSE06, which has no dispersion here, relaxed the lowest few of those, and each charge's shape at the next. r²SCAN+rVV10 also tried HSE06's lowest. rev-vdW-DF2 relaxed only r²SCAN+rVV10's lowest, or failing that HSE06's. Each of these three functionals has its own lattice, which is strained and held. Forces were brought under 0.025 eV/Å. The charges from −2 to +2 were tried. The screened hybrid is a single point on HSE06's structure. It is r²SCAN with a share of exact exchange that follows the sheet's calculated screening, from 6% at short range to 100% at long range. Spin–orbit coupling is only in the values that name it, which are single points with any moment along the normal. Each listed charge's lowest state in the main cell was tested by our DFT code's search for lower electronic states. A charged cell is corrected to a lone defect by our own form of the dielectric-slab correction (after Komsa and others, Phys. Rev. X 4, 031044), with r²SCAN+rVV10's static polarisabilities and the far atoms' potentials.", "lab_check_and_known_error": "This kind missed its lab check for levels, sites and ionisation energies, and passed it for the type of doping. The levels were measured by tunnelling in Mo and W dichalcogenides on substrates, while these sheets are free, and are themselves uncertain by 0.1 to 0.35 eV. With spin–orbit shifts added, HSE06's one-electron levels missed 21 measured depths by 0.30 eV on average (14% of the gap, against a mark of 10%), mostly by being shallower, and ordered 87% of clearly different pairs rightly. Its charge transition levels missed 12 by 0.29 eV (15%), the screened hybrid's by 0.27 (14%), and both ordered only 55% rightly. HSE06 had the measured type of doping in 24 of 26 cases, and the site, shape or spin in 10 of 14, some of them measured on thicker crystals, and two hosts' ionisation energies missed by 3% on average. Before doubtful measurements were set aside those were 25 of 29, 10 of 15 and, for three hosts, 6%. No formation energy was checked against a measurement. In r²SCAN+rVV10, and mostly in Mo and W dichalcogenides, a cell about twice as large moved formation energies and levels by 0.02 eV on average (under 1% of the mean energy or gap), though a shallow carrier's can move by 0.2. In that functional VASP repeated 49 formation energies to 0.02 eV on average (0.7% of their mean size), and 99 levels to under 0.01 eV (0.3% of the gap). In 59 cases from across this kind, a search with three times the starts found an HSE06 state that was over 0.1 eV lower (4% of a typical gap) at 10 of 195 charges, by up to 0.85 eV, though at none in a Mo or W dichalcogenide.", "definitions": "A defect counts as named while its guests stay near their sites and no other atom leaves its own by most of a bond. Other defects of the same atoms, such as swaps, weren't searched in full. Charge transition levels are thermodynamic, between the lowest shapes and spins found at each charge, and include the weakly screened energy of charging a sheet in vacuum. Of the band gaps, only the screened hybrid's and G₀W₀'s have that energy too, so a level just beyond another method's edge (a negative depth) can be inside a free sheet's gap. The screened hybrid's depths can be a few tenths of an eV too large, as its gap is mostly wider than G₀W₀'s and lacks spin–orbit coupling. A substrate or a dielectric would narrow the gap, and make donors and acceptors shallower. A carrier spreads over the cell if its mean weight on the outer half of the atoms is over 60% of that on all. A charge that is only such a carrier isn't counted, and a method that doesn't hold a charge has no value for its levels. A defect that is positive at mid-gap acts as a donor, and one that is negative as an acceptor, while a neutral one may still be a deep trap. There two charges are given where a level lies within 0.1 eV, and a neutral defect's spread carrier counts as given up. The screening length is 2π times the in-plane polarisability. One-electron levels are Kohn–Sham eigenvalues above that method's valence band, aligned by the far atoms with no charge correction. They're among the ten bands on either side of the last filled one, less those that spread over the cell. Without spin or spin–orbit coupling each holds two electrons. HSE06's solid reservoirs have r²SCAN+rVV10's cells, which are scaled to its own minimum unless they hold layers, chains or molecules. In a limit that is rich in one of the host's elements, the monolayer sets the other's, and no further compound is considered. A method in which the monolayer is unstable against its elements has no such limits. Heights count from the bent sheet, and nearest atoms are in Å from the defect's middle, with z along the normal. Moments are Hirshfeld's. A small v is a vacancy.", "notes": ["In HSE06 the level to the charge +2 lies well inside the valence band, and isn't listed.", "In r²SCAN+rVV10 the level to the charge -2 lies well inside the conduction band, and isn't listed.", "In HSE06 the charge +1 is stable over less than 0.15 eV, which is within the method's error.", "In HSE06 the charge -1 is stable over less than 0.15 eV, which is within the method's error."], "host_values": {"lattice_constants_Å": {"HSE06": [3.419], "r²SCAN+rVV10": [3.431], "rev-vdW-DF2": [3.437]}, "bonds_in_HSE06_Å": {"W–Se": [2.55]}, "band_gap_eV": {"HSE06": 1.49, "screened hybrid": 1.95, "r²SCAN+rVV10": 1.12, "rev-vdW-DF2": 1.09, "r²SCAN+rVV10 with spin–orbit coupling": 0.96}, "valence_band_from_the_vacuum_eV": {"HSE06": -5.59, "screened hybrid": -5.85, "r²SCAN+rVV10": -5.4, "rev-vdW-DF2": -5.42, "r²SCAN+rVV10 with spin–orbit coupling": -5.26}, "static_screening_length_in_r²SCAN+rVV10_Å": 47.7, "formation_energy_eV_per_formula_unit": {"HSE06": -1.8, "r²SCAN+rVV10": -1.48, "rev-vdW-DF2": -1.35}}, "formation_energy_when_neutral_eV": {"from hcp Ti": {"HSE06": 0.85, "r²SCAN+rVV10": 0.97, "rev-vdW-DF2": 1.19}}, "energy_released_as_the_free_neutral_atom_joins_the_sheet_eV": {"HSE06": 3.24, "r²SCAN+rVV10": 3.91, "rev-vdW-DF2": 4.21}, "charge_with_the_Fermi_level_at_mid_gap": {"HSE06": "0", "screened hybrid": "0", "r²SCAN+rVV10": "0", "rev-vdW-DF2": "0"}, "charges_stable_within_the_gap": {"HSE06": [1, 0, -1], "screened hybrid": [1, 0, -1]}, "charge_transition_levels": [{"transition": "(+1/0)", "from_the_vacuum_eV": {"HSE06": -5.59, "screened hybrid": -5.55, "r²SCAN+rVV10": -5.54, "rev-vdW-DF2": -5.57, "r²SCAN+rVV10 with spin–orbit coupling": -5.52}, "above_the_valence_band_eV": {"HSE06": 0.0, "screened hybrid": 0.29, "r²SCAN+rVV10": -0.14, "rev-vdW-DF2": -0.15, "r²SCAN+rVV10 with spin–orbit coupling": -0.26}, "below_the_conduction_band_eV": {"HSE06": 1.49, "screened hybrid": 1.66, "r²SCAN+rVV10": 1.25, "rev-vdW-DF2": 1.24, "r²SCAN+rVV10 with spin–orbit coupling": 1.22}}, {"transition": "(0/-1)", "from_the_vacuum_eV": {"HSE06": -4.21, "screened hybrid": -4.16, "r²SCAN+rVV10": -4.18, "rev-vdW-DF2": -4.13, "r²SCAN+rVV10 with spin–orbit coupling": -4.18}, "above_the_valence_band_eV": {"HSE06": 1.38, "screened hybrid": 1.69, "r²SCAN+rVV10": 1.23, "rev-vdW-DF2": 1.29, "r²SCAN+rVV10 with spin–orbit coupling": 1.08}, "below_the_conduction_band_eV": {"HSE06": 0.11, "screened hybrid": 0.27, "r²SCAN+rVV10": -0.11, "rev-vdW-DF2": -0.2, "r²SCAN+rVV10 with spin–orbit coupling": -0.12}}], "agreement_of_the_methods": "HSE06, r²SCAN+rVV10 and rev-vdW-DF2 agree on the sign of the formation energy from the elements, and span 0.34 eV, or 29% of the largest. HSE06, screened hybrid, r²SCAN+rVV10 and rev-vdW-DF2 agree on its charge at mid-gap. From the vacuum, the 4 functionals' (+1/0) levels span 0.05 eV, or 3% of HSE06's gap. From the vacuum, the 4 functionals' (0/-1) levels span 0.08 eV, or 5% of HSE06's gap.", "states": [{"charge": 1, "method": "HSE06", "net_spin_μB": 1, "structure": "One W lies in the sheet's middle plane, in a hollow, with 1 Ti at 2.51 Å, 2 W at 2.53 Å and 6 Se at 2.55 (×4) and 2.61 (×2) Å. One Ti lies 0.67 Å sideways from a site of W, with 6 Se at 2.38 (×2) and 3.00 (×4) Å and 5 W at 2.51, 2.96 (×2) and 3.56 (×2) Å.", "largest_moments_μB": ["Ti 0.49", "W 0.39"], "Bader_charges_e": ["W +0.86", "Ti +1.43"], "one_electron_levels_in_the_gap_eV": {"HSE06": ["1.32: up, empty, 68% on W, 26% on Se, 6% on Ti", "0.73: down, empty, 54% on W, 25% on Ti, 22% on Se", "1.40: down, empty, 77% on W, 22% on Se"], "r²SCAN+rVV10 with spin–orbit coupling": ["0.15: empty", "0.84: empty", "0.88: empty"]}, "charge_correction_eV": 0.7, "nearest_atoms": ["W -1.09 0.63 0.00", "Ti 1.09 -0.63 0.00", "Se 2.49 -1.43 1.75", "Se 2.48 -1.43 -1.75", "W -1.19 3.15 0.00", "W -3.32 -0.55 0.00", "Se 0.48 1.83 1.61", "Se 0.48 1.83 -1.61", "Se -1.34 -1.33 1.61", "Se -1.34 -1.33 -1.61", "Se -2.89 1.67 1.58", "Se -2.89 1.67 -1.58", "W 2.29 -3.34 0.00", "W 4.04 -0.31 0.00", "W 2.28 2.72 0.00", "W -1.22 -3.34 0.00"], "next_states_found": [{"higher_by_eV": {"HSE06": 0.1}, "net_spin_μB": 1, "structure": "One W lies in the sheet's middle plane, in a hollow, with 6 Se at 2.54 (×2), 2.57 (×2) and 2.66 (×2) Å, 3 W at 2.56 (×2) and 3.89 Å and 1 Ti at 2.81 Å. One Ti lies in the sheet's middle plane, in a hollow, with 6 Se at 2.47 (×2), 2.69 (×2) and 2.90 (×2) Å and 4 W at 2.57, 2.75, 2.81 and 3.63 Å. A site of W is empty, and around it Se–Se is 3.25, 3.28, 3.37, 3.76 (×2), 3.89 (×2) and 3.97 (×2) Å, against 3.23 and 3.42 Å in the perfect sheet."}, {"higher_by_eV": {"HSE06": 0.15}, "net_spin_μB": 3, "structure": "One W lies in the sheet's middle plane, in a hollow, with 6 Se at 2.53 (×2), 2.59 (×2) and 2.67 (×2) Å, 2 W at 2.58 Å and 1 Ti at 2.80 Å. One Ti lies in the sheet's middle plane, in a hollow, with 6 Se at 2.50 (×2), 2.67 (×2) and 2.80 (×2) Å and 4 W at 2.60, 2.69, 2.80 and 3.78 Å. A site of W is empty, and around it Se–Se is 3.22, 3.26 (×2), 3.83 (×2), 3.87 (×2) and 3.94 (×2) Å, against 3.23 and 3.42 Å in the perfect sheet."}]}, {"charge": 0, "method": "HSE06", "net_spin_μB": 0, "structure": "One W lies in the sheet's middle plane, in a hollow, with 1 Ti at 2.46 Å, 2 W at 2.52 Å and 6 Se at 2.55 (×4) and 2.60 (×2) Å. One Ti lies 0.59 Å sideways from a site of W, with 6 Se at 2.41 (×2) and 2.94 (×4) Å and 5 W at 2.46, 3.04 (×2) and 3.54 (×2) Å.", "Bader_charges_e": ["W +0.82", "Ti +1.46"], "one_electron_levels_in_the_gap_eV": {"HSE06": ["1.48: empty, 78% on W, 21% on Se"], "r²SCAN+rVV10 with spin–orbit coupling": []}, "nearest_atoms": ["W -1.07 0.62 0.00", "Ti 1.07 -0.62 0.00", "Se 2.52 -1.45 1.74", "Se 2.51 -1.45 -1.73", "W -1.13 3.14 0.00", "W -3.28 -0.59 0.00", "Se 0.54 1.79 1.60", "Se 0.54 1.79 -1.60", "Se -1.28 -1.36 1.60", "Se -1.28 -1.36 -1.60", "Se -2.85 1.64 1.59", "Se -2.85 1.64 -1.59", "W 2.34 -3.37 0.00", "W 4.09 -0.34 0.00", "W 2.35 2.68 0.00", "W -1.15 -3.37 0.00"], "next_states_found": [{"higher_by_eV": {"HSE06": 0.24}, "net_spin_μB": 2, "structure": "One W lies in the sheet's middle plane, in a hollow, with 6 Se at 2.53 (×2), 2.59 (×2) and 2.67 (×2) Å, 2 W at 2.58 Å and 1 Ti at 2.83 Å. One Ti lies in the sheet's middle plane, in a hollow, with 6 Se at 2.51 (×2), 2.67 (×2) and 2.77 (×2) Å and 4 W at 2.55, 2.63, 2.83 and 3.79 Å. A site of W is empty, and around it Se–Se is 3.21, 3.27, 3.29, 3.82 (×2), 3.87 (×2) and 3.92 (×2) Å, against 3.23 and 3.42 Å in the perfect sheet."}, {"higher_by_eV": {"HSE06": 0.28}, "net_spin_μB": 0, "structure": "One W lies in the sheet's middle plane, in a hollow, with 6 Se at 2.52 (×2), 2.58 (×2) and 2.67 (×2) Å, 3 W at 2.57 (×2) and 3.80 Å and 1 Ti at 2.86 Å. One Ti lies in the sheet's middle plane, in a hollow, with 6 Se at 2.48 (×2), 2.67 (×2) and 2.84 (×2) Å and 4 W at 2.56, 2.70, 2.86 and 3.62 Å. A site of W is empty, and around it Se–Se is 3.27, 3.29, 3.37, 3.77 (×2), 3.87 (×2) and 4.04 (×2) Å, against 3.23 and 3.42 Å in the perfect sheet."}]}, {"charge": -1, "method": "HSE06", "net_spin_μB": 1, "structure": "One W lies in the sheet's middle plane, in a hollow, with 6 Se at 2.53 (×2), 2.59 (×2) and 2.67 (×2) Å, 2 W at 2.58 Å and 1 Ti at 2.82 Å. One Ti lies in the sheet's middle plane, in a hollow, with 6 Se at 2.49 (×2), 2.67 (×2) and 2.79 (×2) Å and 4 W at 2.56, 2.65, 2.82 and 3.77 Å. A site of W is empty, and around it Se–Se is 3.21, 3.26, 3.29, 3.82 (×2), 3.85 (×2) and 3.91 (×2) Å, against 3.23 and 3.42 Å in the perfect sheet.", "largest_moments_μB": ["W 0.49", "W 0.37", "W -0.23", "Ti 0.20"], "Bader_charges_e": ["W +0.93", "Ti +1.43"], "one_electron_levels_in_the_gap_eV": {"HSE06": ["0.16: up, filled, 55% on W, 29% on Se, 17% on Ti", "0.21: up, filled, 63% on W, 25% on Se, 12% on Ti", "0.56: up, filled, 66% on W, 28% on Se, 6% on Ti", "1.45: up, empty, 79% on W, 20% on Se", "0.23: down, filled, 56% on W, 28% on Se, 16% on Ti", "0.50: down, filled, 70% on W, 28% on Se", "1.46: down, empty, 79% on W, 21% on Se"], "r²SCAN+rVV10 with spin–orbit coupling": ["0.06: filled", "0.18: filled", "0.23: filled", "0.43 (×2): filled", "0.96: empty"]}, "charge_correction_eV": 0.67, "nearest_atoms": ["W -1.42 0.33 0.00", "Ti 1.40 0.17 0.00", "Se 1.98 -1.60 1.65", "Se 1.98 -1.60 -1.65", "Se -1.88 -1.57 -1.61", "Se -1.88 -1.57 1.61", "W 3.79 -0.73 0.00", "W -3.75 -0.76 0.00", "Se -0.01 1.76 1.63", "Se -0.01 1.76 -1.63", "W -1.68 2.91 0.00", "W 1.73 2.80 0.00", "Se -3.30 1.42 1.56", "Se -3.30 1.42 -1.56", "Se 3.37 1.40 -1.54", "Se 3.37 1.40 1.54", "W -1.74 -3.57 0.00", "W 1.82 -3.57 0.00"], "next_states_found": [{"higher_by_eV": {"HSE06": 0.17}, "net_spin_μB": 1, "structure": "One W lies in the sheet's middle plane, in a hollow, with 1 Ti at 2.46 Å, 2 W at 2.54 Å and 6 Se at 2.56 Å. One Ti lies 0.56 Å sideways from a site of W, with 6 Se at 2.42 (×2) and 2.92 (×4) Å and 5 W at 2.46, 3.05 (×2) and 3.54 (×2) Å. Of the host's atoms, these have drawn together: W–W from 3.42 to 3.06 Å and W–W from 3.42 to 3.07 Å."}, {"higher_by_eV": {"HSE06": 0.29}, "net_spin_μB": 3, "structure": "One W lies in the sheet's middle plane, in a hollow, with 6 Se at 2.52 (×2), 2.59 (×2) and 2.68 (×2) Å, 2 W at 2.58 Å and 1 Ti at 2.84 Å. One Ti lies in the sheet's middle plane, in a hollow, with 6 Se at 2.49 (×2), 2.68 (×2) and 2.79 (×2) Å and 4 W at 2.56, 2.66, 2.84 and 3.76 Å. A site of W is empty, and around it Se–Se is 3.21, 3.25, 3.30, 3.83 (×2) and 3.92 (×4) Å, against 3.23 and 3.42 Å in the perfect sheet."}]}], "lowest_neutral_shapes_of_the_search": [{"method": "r²SCAN+rVV10, roughly, in the small cell", "above_the_lowest_eV": 0.0, "net_spin_μB": 0, "structure": "One W lies in the sheet's middle plane, in a hollow, with 1 Ti at 2.46 Å, 2 W at 2.51 Å and 6 Se at 2.56 (×4) and 2.61 (×2) Å. One Ti lies 0.59 Å sideways from a site of W, with 6 Se at 2.41 (×2), 2.85 (×2) and 2.99 (×2) Å and 5 W at 2.46, 2.96, 3.04, 3.45 and 3.63 Å. Of the host's atoms, these have drawn together: W–W from 3.43 to 3.01 Å, W–W from 3.43 to 3.04 Å and W–W from 3.43 to 3.05 Å (×2)."}, {"method": "r²SCAN+rVV10, roughly, in the small cell", "above_the_lowest_eV": 0.47, "net_spin_μB": 0, "structure": "One W lies in the sheet's middle plane, in a hollow, with 6 Se at 2.53 (×2), 2.58 (×2) and 2.69 (×2) Å, 3 W at 2.56 (×2) and 3.85 Å and 1 Ti at 2.78 Å. One Ti lies in the sheet's middle plane, in a hollow, with 6 Se at 2.47 (×2), 2.66 (×2) and 2.88 (×2) Å and 4 W at 2.55, 2.71, 2.78 and 3.62 Å. A site of W is empty, and around it Se–Se is 3.28, 3.31, 3.38, 3.73 (×2), 3.83 (×2) and 3.86 (×2) Å, against 3.24 and 3.43 Å in the perfect sheet. Of the host's atoms, these have drawn together: W–W from 3.43 to 3.07 Å."}, {"method": "r²SCAN+rVV10, roughly, in the small cell", "above_the_lowest_eV": 0.53, "net_spin_μB": 0, "structure": "One Ti lies in the sheet's middle plane, in a hollow, with 3 W at 2.43 Å and 6 Se at 2.57 Å. Of the host's atoms, these have drawn together: W–W from 3.43 to 3.05 Å (×2), W–W from 3.43 to 3.07 Å (×2) and W–W from 3.43 to 3.08 Å (×2)."}, {"method": "r²SCAN+rVV10, roughly, in the small cell", "above_the_lowest_eV": 1.32, "net_spin_μB": 0, "structure": "One Se lies 0.64 Å outwards and 0.86 Å sideways from a site of Se, with 1 Ti at 2.33 Å and 2 W at 2.66 and 2.89 Å. From it, that site's other neighbours are 1 W at 4.26 Å. One Ti lies 0.41 Å inwards and 1.35 Å sideways from a site of Se, with 4 Se at 2.33, 2.54 (×2) and 2.65 Å and 4 W at 2.47, 2.56, 2.99 and 3.58 Å. Of the host's atoms, these have drawn together: W–W from 3.43 to 3.02 Å and W–W from 3.43 to 3.05 Å."}], "run_times": ["r²SCAN+rVV10 single point in our DFT code (48 atoms): 34 s on 4 vCPUs (Intel Xeon).", "r²SCAN+rVV10 rough relaxations of the search, up to eight in turn, in our DFT code, 20 runs (49 atoms): 107 to 1,480 s each on 4 vCPUs (AMD EPYC 9755).", "relaxations with a learned potential, and not DFT (49 atoms): 5 s on one shared H100.", "r²SCAN+rVV10 single point in our DFT code, 6 runs (108 to 109 atoms): 76 to 325 s each on 16 vCPUs (AMD EPYC 9755, Intel Xeon, Intel Xeon 6975P-C).", "r²SCAN+rVV10 relaxation in our DFT code, 14 runs (109 atoms): 119 to 576 s each on 16 vCPUs (AMD EPYC 9755, Intel Xeon 6975P-C).", "HSE06 single point in our DFT code (108 atoms): 291 s on 16 vCPUs (AMD EPYC 9755).", "HSE06 relaxation in our DFT code, 14 runs (109 atoms): 14 to 49 s each on one H100.", "HSE06 search for a lower electronic state in our DFT code, 4 runs (109 atoms): 47 to 169 s each on one H100.", "r²SCAN+rVV10 search for a lower electronic state in our DFT code, 4 runs (109 atoms): 617 to 2,470 s each on 16 vCPUs (AMD EPYC 9755).", "screened hybrid single point in our DFT code (108 atoms): 25 s on one H100.", "screened hybrid single point with a search for a lower electronic state in our DFT code, 4 runs (109 atoms): 48 to 175 s each on one H100.", "rev-vdW-DF2 single point in our DFT code (108 atoms): 64 s on 16 vCPUs (Intel Xeon).", "rev-vdW-DF2 relaxation with a search for a lower electronic state in our DFT code, 4 runs (109 atoms): 125 to 488 s each on 16 vCPUs (AMD EPYC 9755).", "r²SCAN+rVV10 spin–orbit single point in our DFT code (108 atoms): 15 s on one H100.", "r²SCAN+rVV10 spin–orbit single point with a search for a lower electronic state in our DFT code, 4 runs (109 atoms): 22 to 58 s each on one H100."]}